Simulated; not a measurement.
{"formula": "BeSnF4", "space_group": "P2_1/m", "property": "Bader charges", "method": {"name": "r²SCAN+rVV10, with Bader's analysis of the density", "program": "our DFT code", "known_error": "In our tests on over 100 crystals, our DFT code's and VASP's mean charges of an element differed by 0.01 e in the median, and by about 0.3 e at most, in perchlorates, where our DFT code's match a calculation with all the electrons."}, "notes": ["A Bader charge is not an oxidation state: in a salt it's usually smaller, and in an alloy it also counts how the atoms share the space.", "Our own script averages the atoms' charges, and gives any maximum of the density on a bond between two like atoms of a non-metal or metalloid to those atoms.", "The values leave out spin–orbit coupling.", "The remaining notes are on the crystal's structure and ground state.", "The gap of a halide in r²SCAN+rVV10 is typically 25 to 35% too narrow, by our tests."], "structure": {"cell": {"a": 4.805, "b": 6.857, "c": 5.057, "beta": 94.58}, "sites": [["Be", "2e", 0.2317, 0.25, 0.0965], ["Sn", "2e", 0.7281, 0.25, 0.6254], ["F", "2e", 0.3494, 0.25, 0.8157], ["F", "2e", 0.9088, 0.25, 0.0338], ["F", "4f", 0.3298, 0.0708, 0.2628]], "relaxed_in": "r²SCAN+rVV10", "starting_structure": "a calculated one from the Alexandria database"}, "values": {"mean_charges_e": {"Be": 1.78, "Sn": 1.67, "F": -0.86}, "mean_basin_volumes_Å3": {"Be": 1.3, "Sn": 21.9, "F": 14.9}}, "ground_state": {"method": "r²SCAN+rVV10", "program": "our DFT code", "energy_above_hull_meV_per_atom": 10, "magnetic_order": "none"}, "run_times": {"this_property": ["Our DFT code, r²SCAN+rVV10 single point with Bader charges (12 atoms, 240 k-points): 11 s on 16 vCPUs (Intel Xeon)."]}}